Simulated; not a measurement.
{"formula": "Li2PbMnBr6", "space_group": "R3", "property": "refractive index and optical absorption", "method": {"name": "r²SCAN+U+rVV10 by independent particles, moved to HSE06's gap, without excitons, local fields, phonons or spin–orbit coupling", "program": "dft", "known_error": "We have no test on magnets, and in our tests on 54 other crystals with direct gaps over 1.2 eV, it missed the refractive index measured below the gap by 3% on average."}, "notes": ["In a magnet one shift for all transitions is crude, and those within an ion's own shell, which colour many such crystals, are missing. If p, d or f levels of Pb form a band edge, spin–orbit coupling mixes them, which can brighten a weak or forbidden transition, though not one that parity forbids.", "Spin–orbit coupling, which is left out, narrows the band gap by an estimated 0.66 eV, and may move the onsets by as much.", "The onsets share the error of HSE06's gap. In our tests on 44 magnetic insulators of 3d metals, HSE06 missed the measured gap, mostly an edge of absorption, by 0.7 eV on average, and was usually too wide.", "The remaining notes are on the crystal's structure and ground state.", "In our tests on five chlorides and bromides, the gap in r²SCAN with a U was up to 1.5 eV too narrow.", "With spin–orbit coupling a gap in r²SCAN+U+rVV10 is usually too narrow, so it needn't be nearer the real one than the gap without.", "r²SCAN+U+rVV10 can choose the wrong magnetic order, or give one to a crystal that really has none."], "caution": "Some of these results are doubtful; see the notes after them.", "values": {"refractive_index_at_long_wavelengths": 2.03, "electronic_permittivity": 4.11, "refractive_index_at_589_nm": 2.1, "refractive_index_at_589_nm_by_polarisation": {"across c": 2.11, "along c": 2.09}, "birefringence_at_long_wavelengths": 0.019, "birefringence_at_589_nm": 0.02, "abbe_number": 20, "onset_of_direct_absorption_at_1_per_μm_eV": 4.4, "onset_above_band_gap_eV": 0.15, "onset_of_direct_absorption_at_10_per_μm_eV": 4.55, "direct_absorption_at_589_nm_per_μm": 0, "efficiency_of_an_ideal_solar_cell_0.5_μm_thick_by_direct_absorption_percent": 0.0}, "structure": {"cell": {"a": 6.95, "c": 19.103}, "sites": [["Li", "3a", 0, 0, 0], ["Li", "3a", 0, 0, 0.4927], ["Pb", "3a", 0, 0, 0.1928], ["Mn", "3a", 0, 0, 0.6855], ["Br", "9b", -0.0037, 0.3296, 0.4203], ["Br", "9b", 0.0131, 0.6233, 0.2605]], "relaxed_in": "r²SCAN+U+rVV10 (U = 1.7 eV on Mn)", "starting_structure": "a calculated one from the Alexandria database"}, "ground_state": {"method": "r²SCAN+U+rVV10", "program": "dft", "energy_above_hull_meV_per_atom": 38, "magnetic_order": "antiferromagnetic"}, "notes_on_the_results": {"notes": ["Every transition is moved up by 0.54 eV, which makes the least direct gap 4.38 eV, as in HSE06. The band gap in HSE06 is 4.24 eV, and without phonons nothing is absorbed between the two.", "The transition across r²SCAN+U+rVV10's least direct gap is weak: its Kane energy 2|p|²/m is 0.06 eV, as a mean over polarisations (0.08 across c and 0.01 along c). The first transition at that point whose mean Kane energy is 1 eV or more lies 0.26 eV higher.", "The polarisations' onsets lie close together: their spread, from where one reaches 1 per μm to where all do, is 0.02 eV.", "Up to 11 eV, the mean ε₂, smoothed by 0.1 eV, has peaks of 6.3 at 5.8 eV and 5.0 at 10.3 eV.", "The order of its spins splits polarisations that the given structure makes alike, so the spread of the onsets is unsure, and the birefringence may owe something to that order."]}, "run_times": {"this_property": ["HSE06 single point with band energies (20 atoms, 12 k-points, bands at 8 k-points, spin-polarised): 3.2 min on 16 vCPUs (Intel Xeon).", "r²SCAN+U+rVV10 single point with independent-particle optics (20 atoms, 100 k-points, 183 bands, k·p interpolation between the k-points, spin-polarised): 4.1 min on 16 vCPUs (Intel Xeon).", "r²SCAN+U+rVV10 single point with independent-particle optics (20 atoms, 100 k-points, 1 k-point for the optics, 58 empty bands, spin-polarised): 2.2 min on 16 vCPUs (Intel Xeon).", "Together these used 2.5 vCPU-hours."]}}